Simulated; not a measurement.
{"formula": "AuPaBr6", "space_group": "P-1", "property": "band gap", "method": {"name": "HSE06, without phonons or spin–orbit coupling, but for the values that name the coupling", "program": "dft", "known_error": "In our three tests on gaps that end in an empty f level, HSE06 without spin–orbit coupling lay 0 to 1.1 eV above the measured optical gap."}, "notes": ["HSE06's band edges were sought on its k-mesh, at points where the ground state's bands lie at or near their edges, and where its own levels pointed to a narrower gap. So a place that symmetry doesn't fix is usually taken from those bands, and is only rough.", "The change that spin–orbit coupling makes to the gap is from HSE06 made self-consistent with it.", "Coordinates of k are in the reciprocal axes of the conventional cell.", "The remaining notes are on the crystal's structure and ground state.", "Few compounds of Pa have been made, so a missing competing phase is likelier than usual."], "structure": {"cell": {"a": 7.103, "b": 6.623, "c": 7.311, "alpha": 111.1, "beta": 94.46, "gamma": 120.01}, "sites": [["Au", "1a", 0, 0, 0], ["Pa", "1d", 0.5, 0, 0], ["Br", "2i", 0.1075, 0.839, 0.7016], ["Br", "2i", 0.2623, 0.799, 0.2278], ["Br", "2i", 0.4196, 0.534, 0.7556]], "relaxed_in": "r²SCAN+rVV10", "starting_structure": "a calculated one from the Alexandria database"}, "values": {"band_gap_eV": 2.71, "gap_type": "indirect", "valence_top_at": "near k = (0.02, 0.12, 0.37)", "conduction_bottom_at": "zone-boundary point k = (0, 0.5, −0.5)", "least_direct_gap_eV": 2.77, "least_direct_gap_at": "near k = (0.03, 0.18, 0.32)", "band_gap_with_spin_orbit_eV": 2.52, "gap_type_with_spin_orbit": "indirect, but nearly direct", "least_direct_gap_with_spin_orbit_eV": 2.53}, "ground_state": {"method": "r²SCAN+rVV10", "program": "dft", "energy_above_hull_meV_per_atom": 16, "band_gap_eV": 1.66, "band_gap_with_spin_orbit_eV": 1.45, "magnetic_order": "none"}, "run_times": {"this_property": ["HSE06 single point with band energies, 2 runs (8 atoms): 70 s (3×3×3 k-mesh, bands at 3 k-points) and 3.4 min (48 k-points, bands at 6 k-points) on 16 vCPUs (Intel Xeon).", "HSE06+SOC single point with band energies (8 atoms, 3×3×3 k-mesh, bands at 3 k-points): 12 min on 16 vCPUs (Intel Xeon).", "Together these used 4.3 vCPU-hours."]}}